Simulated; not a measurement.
{"formula": "CsCuScTe3", "space_group": "P2_1/m", "property": "electric field gradients and quadrupole couplings", "method": {"name": "r²SCAN+rVV10", "program": "dft", "known_error": "In our tests on 74 crystals, 83 quadrupole couplings of various elements lay typically 10% from the measured ones, and within 25% four times in five, though small ones can be far off."}, "notes": ["The gradients are for atoms at rest. Vzz is the tensor's principal value of largest size. A coupling is the size of eQVzz/h, for the isotope's tabulated quadrupole moment Q (Stone, IAEA, INDC(NDS)-0833, 2021). A site's number counts its element's sites in the structure's order.", "Spin–orbit coupling is left out, which can move the gradients at and beside Te. In our tests it moved some heavy elements' by next to nothing, and Bi's in Bi₂Se₃ by over half."], "caution": "Some of these results are doubtful; see the notes after them.", "structure": {"cell": {"a": 10.261, "b": 4.082, "c": 10.623, "beta": 116.99}, "sites": [["Cs", "2e", 0.2214, 0.25, 0.2473], ["Cu", "2e", 0.0774, 0.25, 0.5928], ["Sc", "2e", 0.6757, 0.25, 0.146], ["Te", "2e", 0.1245, 0.25, 0.8543], ["Te", "2e", 0.5212, 0.25, 0.8392], ["Te", "2e", 0.7936, 0.25, 0.455]], "relaxed_in": "r²SCAN+rVV10", "starting_structure": "a calculated one from the Alexandria database"}, "values": {"sites": {"Cs": {"Vzz_1e21_V_per_m2": -7.02, "asymmetry": 0.78, "isotope": "133Cs", "quadrupole_coupling_size_MHz": 0.582, "highest_NQR_line_MHz": 0.117}, "Cu": {"Vzz_1e21_V_per_m2": -2.85, "asymmetry": 0.72, "Vzz_axis": "towards a neighbouring Te", "isotope": "63Cu", "quadrupole_coupling_size_MHz": 15.2, "highest_NQR_line_MHz": 8.22}, "Sc": {"Vzz_1e21_V_per_m2": -1.3, "asymmetry": 0.42, "isotope": "45Sc", "quadrupole_coupling_size_MHz": 6.89, "highest_NQR_line_MHz": 1.45}, "Te1": {"Vzz_1e21_V_per_m2": -9.65, "asymmetry": 0.99}, "Te2": {"Vzz_1e21_V_per_m2": -10.7, "asymmetry": 0.32}, "Te3": {"Vzz_1e21_V_per_m2": -26.4, "asymmetry": 0.39}}}, "ground_state": {"method": "r²SCAN+rVV10", "program": "dft", "energy_above_hull_meV_per_atom": 17, "magnetic_order": "none"}, "notes_on_the_results": {"notes": ["By Löwdin's projections, Cu's d orbitals hold 9.74 electrons, and dxy + dx²−y² − (dxz + dyz)/2 − dz² is −0.05, with z along the axis of Vzz. These counts move charge from anions to cations, so they compare only between sites with like neighbours, and to about 0.03 electron. A positive imbalance makes Vzz more positive, but uneven p orbitals, which aren't counted, often outweigh it.", "At Cs, Sc, Te1, Te2 and Te3, a coarser mesh of k-points may change the gradient by up to a quarter, or by 0.04 × 10²¹ V/m² where it is small.", "Where the asymmetry is near 1, Vzz's sign and axis say little."]}, "run_times": {"this_property": ["r²SCAN+rVV10 single point with electric field gradients, 2 runs (12 atoms): 13 s (240 k-points) and 20 s (480 k-points) on 16 vCPUs (AMD EPYC).", "r²SCAN+rVV10 single point (12 atoms, 240 k-points): 42 s on 16 vCPUs (Intel Xeon).", "Together these used 20 vCPU-minutes."]}}